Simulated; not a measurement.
{"property": "XPS core-level shifts at a defect", "host": "orthorhombic Si₂N₂O", "formula": "Si2N2O", "space_group": "Cmc2_1", "defect": "C on a site of N next to a vacancy of O", "symbol": "C_N–v_O(+1)", "charge": 1, "series": ["Core-level shifts of C in orthorhombic Si₂N₂O", "Core-level shifts of the host's atoms around a guest on a site of N next to a vacancy of O in orthorhombic Si₂N₂O"], "method": "Every value is calculated by DFT, and not measured, in the plane-wave PAW program VASP 6.6.1. The cell has 160 sites, on a lattice from r²SCAN in our DFT code, with one mean-value k-point, a cutoff of 410 eV and the PAW files C, N, O and Si_GW. The start is the lowest state of this charge in an earlier search of many sites, shapes and spins, in r²SCAN and HSE06. Its relaxation is in the meta-GGA r²SCAN, as a closed shell. That state's bonds, charges and core levels are used to choose at most three atoms, within 5.5 Å of the defect. On that structure, r²SCAN, the screened hybrid HSE06 and the GGA PBEsol give each one's binding energy as the difference of two total energies (ΔSCF), without and with a whole core hole. Its electron leaves the cell, the valence electrons relax, and the atoms and the other core electrons are held. The hole has no spin, and there is no spin–orbit coupling. Such an energy holds a constant of the PAW file, so only its shift is given, from a reference in the same supercell. Our own code aligns each cell with the perfect one by its far atoms' core levels, and takes out the potential of a charged defect's images, as Kumagai and Oba's point charges (Phys. Rev. B 89, 195205) in the crystal's calculated static permittivity. Bader charges are from critic2, with the smooth valence density summed in the whole density's basins, so they can differ from all-electron ones. The warm-ups start from neutral atoms' density, which in a charged cell draws a harmless warning from VASP's mixer (BRMIX).", "definitions": "A positive shift is to a higher binding energy. It's that between two peaks of one sample, with one Fermi level, in the limit of few defects. A defect that moves the Fermi level also moves all the peaks together, which isn't counted. A charged defect's own potential is counted, with no screening by free carriers or by a nearby defect of the other sign. The initial-state part is from the Kohn–Sham core level in the ground state, and the screening part is the rest, which is negative where the electrons screen the hole better than at the reference. The final state is the one that an SCF with a closed shell reached, and there are no satellites, widths or intensities. Few atoms lie beside a dilute defect, so a shift doesn't show that its peak could be seen. A small v is a vacancy.", "lab_check": "This method missed its lab check, whose mark was a mean miss of 25%. On 36 shifts of a host's atom with one or two known bonds changed, r²SCAN's mean miss was 0.63 eV, or 56% of the measured shifts' mean size (59% in HSE06 and 52% in PBEsol). Of the 34 that were measured at 0.3 eV or more, it gave 33 the right sign and 1 almost no shift, but it gave the smaller shift of Si–H in silicon the wrong sign. All are lines of O, C, Si, Ge or As, so no metal's line was checked, and none was measured at a lone defect in a bulk crystal. They are of the same bond at a surface, at an interface or in a film, where its strain, screening and charge differ. Our shift was too large in 13 of the 14 where our defect was charged (mostly O–H), and too small in 15 of the 22 where it was neutral. On 6 shifts between two forms of a guest, mostly in heavily doped or implanted samples, r²SCAN's mean miss was 2.55 eV (89%), with every sign right. Most of that miss is from two shifts in SiO₂ between forms of opposite charge, which it made about 2.5 times too large.", "known_error": "In our tests in r²SCAN, a cell about twice as large moved 35 shifts at 16 charged defects by a mean 0.02 eV (1.5% of their mean size) and at most 0.08, and 12 shifts at 6 neutral ones by a mean 0.04 eV (6%) and at most 0.15, at a deep defect in silicon. A cutoff of 600 eV with harder PAW files for the light elements moved 20 shifts by a mean 0.01 eV (0.7%). Like atoms' core levels in the perfect cells differ by up to 0.04 eV, and mostly by under 0.01, so a shift of under 0.1 eV means little. Searching 61 defects again, with three times the random moves, found a lower state at 7 of their 183 stable charges (4%).", "notes": ["In our tests on a few gas molecules, the frozen core of this PAW file for Si made Si 2p shifts about 10% larger than all-electron ΔSCF's in PySCF with bonds to F or Cl, and about 20% with bonds to O."], "lines": [{"line": "C 1s", "atom": "C1", "which": "the defect's own C", "neighbours_in_r²SCAN": "3 Si at 1.67 to 1.77 Å", "Bader_charge_in_r²SCAN_e": -2.67, "against": "the line of C_N(-1) in the same crystal", "shift_eV": {"r²SCAN": 2.1, "HSE06": 2.1, "PBEsol": 2.01}, "agreement_between_methods": "The three methods agree on the sign. They span 0.09 eV, or 4% of their mean size.", "parts_in_r²SCAN_eV": {"initial_state": 2.25, "screening": -0.15}, "alignment_and_images_included_in_r²SCAN_eV": 1.03, "reference_sites_in_r²SCAN": [{"neighbours": "3 Si at 1.73 to 1.74 Å", "Bader_charge_e": -2.76}]}, {"line": "Si 2p", "atom": "Si2", "which": "the Si whose bonds the defect changes most, or one of several such, which is on or near a site of its own, 1.7 Å from the nearest part of the defect", "neighbours_in_r²SCAN": "1 C at 1.67 Å and 2 N at 1.68 Å", "Bader_charge_in_r²SCAN_e": 2.79, "against": "the line of Si in the perfect crystal", "agreement_between_methods": "The three methods agree on the sign. They span 0.10 eV, or 24% of their mean size.", "parts_in_r²SCAN_eV": {"initial_state": -0.07, "screening": -0.41}, "alignment_and_images_included_in_r²SCAN_eV": 0.49, "reference_sites_in_r²SCAN": [{"neighbours": "1 O at 1.63 Å and 3 N at 1.72 to 1.73 Å", "Bader_charge_e": 3.13}]}, {"line": "N 1s", "atom": "N6", "which": "of the N at and around the defect, the one with the largest initial-state shift, which is on or near a site of its own, 2.7 Å from the nearest part of the defect", "neighbours_in_r²SCAN": "3 Si at 1.65 to 1.77 Å", "Bader_charge_in_r²SCAN_e": -2.28, "against": "the line of N in the perfect crystal", "shift_eV": {"r²SCAN": 1.56, "HSE06": 1.58, "PBEsol": 1.48}, "agreement_between_methods": "The three methods agree on the sign. They span 0.10 eV, or 6% of their mean size.", "parts_in_r²SCAN_eV": {"initial_state": 1.71, "screening": -0.15}, "alignment_and_images_included_in_r²SCAN_eV": 0.46, "reference_sites_in_r²SCAN": [{"neighbours": "3 Si at 1.72 to 1.73 Å", "Bader_charge_e": -2.31}]}], "structure_in_r²SCAN": {"shape": "One C lies on a 3-fold site of N, with 3 Si at 1.67 to 1.77 Å. A 2-fold site of O is empty, 2.75 Å from the C.", "largest_force_eV_per_Å": 0.02, "triplet_above_the_closed_shell_at_this_structure_and_k_point_eV": 3.01, "nearest_and_most_shifted_atoms": {"columns": "atom, x, y and z (Å from the defect's middle), Bader charge (e), and initial-state shift (eV; C 1s, N 1s, O 1s and Si 2p) from its own site in the perfect crystal, or for one of the defect's own atoms from its reference", "rows": ["C1 1.265 0.473 0.263 -2.67 +2.25", "Si2 0.816 -0.912 -0.558 +2.79 -0.07", "Si3 1.620 0.298 1.978 +3.07 -0.21", "Si4 1.631 2.007 -0.542 +3.08 -0.17", "Si5 -3.366 -0.897 -0.552 +2.95 +1.45", "N6 -3.777 0.469 0.268 -2.28 +1.71", "N7 0.673 -2.397 0.224 -2.31 +0.99", "N8 -3.263 -2.337 0.252 -2.29 +1.59", "N9 1.238 1.817 2.712 -2.31 +0.18", "O10 3.204 2.402 -0.327 -1.64 +0.20", "N11 0.686 3.228 0.236 -2.30 +0.21", "N12 -3.266 -0.953 -2.199 -2.27 +1.59", "N13 1.266 1.838 -2.232 -2.31 +0.28", "O14 3.192 -0.040 2.291 -1.64 +0.23", "N15 0.728 -0.982 -2.234 -2.30 +0.93", "N16 0.690 -0.976 2.702 -2.31 +0.32", "Si17 -2.844 -2.459 1.945 +3.13 +0.86", "Si18 -2.841 -2.493 -2.957 +3.13 +0.86"]}, "references": {"C_N(-1)": "One C lies on a 3-fold site of N, with 3 Si at 1.73 to 1.74 Å."}, "primitive_cell_Å": ["0.0000 0.0000 4.8559", "4.4423 2.7505 0.0000", "-4.4423 2.7505 0.0000"], "supercell_matrix": [[-2, 2, 1], [-2, -2, -1], [0, -2, 1]], "nearest_image_Å": 13.5}, "run_times": ["r²SCAN relaxation in VASP, with core levels and a triplet's single point, 2 runs (159 to 160 atoms): 808 to 863 s each on 16 vCPUs (AMD EPYC).", "r²SCAN relaxation of the perfect cell in VASP, with core levels (160 atoms): 292 s on 16 vCPUs (AMD EPYC).", "r²SCAN single point in VASP, and its Bader charges in critic2, 3 runs (159 to 160 atoms): 303 to 393 s each on 16 vCPUs (AMD EPYC).", "r²SCAN single points without a core hole and with each, in VASP, from a semilocal warm-up, 4 runs (159 to 160 atoms): 541 to 969 s each on 16 vCPUs (AMD EPYC, Intel Xeon).", "HSE06 single point without a core hole, in VASP, from a semilocal warm-up, 3 runs (159 to 160 atoms): 828 to 1,119 s each on 16 vCPUs (AMD EPYC).", "HSE06 single point with a core hole, in VASP, from a semilocal warm-up, 6 runs (159 to 160 atoms): 723 to 1,584 s each on 16 vCPUs (AMD EPYC, Intel Xeon).", "PBEsol single points without a core hole and with each, in VASP, from a semilocal warm-up, 4 runs (159 to 160 atoms): 149 to 335 s each on 16 vCPUs (AMD EPYC).", "PBEsol single point without a core hole, in VASP, from a semilocal warm-up (160 atoms): 70 s on 16 vCPUs (AMD EPYC)."]}